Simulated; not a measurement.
{"material": "amorphous SiO₂/largely crystalline HfO₂ with an oxide layer of 75% Sc and 25% V", "family": "dipole layers between amorphous silica and largely crystalline hafnia", "design": {"dopant": "V", "codopant": "Sc", "share": 75}, "added_cations_1e14_per_cm2": {"Sc": 5.44, "V": 1.81}, "method": "Learned potentials made this structure. NEP89 quenched the two films, and PET-MAD relaxed them, and then, with every mass set to 25 u, melted the middle of the stack at 5000 K, held it at 3200 K for 4.5 ps, cooled it to 1400 K in 9 ps and then to 100 K, and relaxed it. r²SCAN at 500 eV (PAW, Γ point, dipole correction) then relaxed it for up to 12 steps, towards 0.12 eV/Å. Atoms tagged 0 stayed where the potentials put them, and those tagged 2 moved as one body. The undoped stacks' and crystalline oxides' values were calculated beforehand in the DFT code, with the same PAW files. A threshold shift is the vacuum step of a blank, which is the same stack with a layer of HfO₂, less this stack's.", "check_against_measurements": "This method missed its check: for six elements, differences between mean shifts were 0.32 V off, where 0.25 was allowed and predicting no change gives 0.44. That supports a large change's direction, and not its size. The other quantities are unchecked. Measured with Sc alone, in other stacks: −0.05 V for a whole film of its oxide, with fixed charge taken out (Adachi et al., ECS Transactions 11(4), 157, 2007). No measured shift was compared for V.", "limits": "There is no silicon channel, gate metal or fixed charge, and the layer was put at the interface by hand. The potentials have no explicit long-range electrostatics. PET-MAD's energies favour large dipoles more than r²SCAN's do, so it probably exaggerates differences between layers. The slab's free faces can set its gap. The melt's height is fixed by an assumed volume for each oxide, which the added thickness mostly repeats.", "note": "This is one small glass. Its step scatters from glass to glass by 0.6 to 1.2 V, depending on the layer, so only the mean of many is a prediction. A state's shares are as the DFT code divides it among the atoms, and another division would give other shares.", "zero_of_the_shifts": "The blank only adds HfO₂ to HfO₂, which should shift nothing, yet its vacuum step lies 0.26 ± 0.05 V from that of the stack with no layer, for an unknown cause. So the zero of these shifts is unsure by about that much, and those from the blank were mostly more negative than the measured ones. This layer's mean shift is negative from the blank and positive from the stack with no layer, so the calculation doesn't show which way it moves a threshold.", "threshold_shift_of_all_cells_V": {"mean": -0.195, "standard_error": 0.083, "cells": 126, "mean_from_the_stack_with_no_layer": 0.074}, "r2SCAN": {"vacuum_step_hafnia_less_silica_eV": -1.989, "slab_gap_eV": 3.132, "highest_filled_state_shares": {"O": 0.95, "Si": 0.03, "Hf": 0.01, "Sc": 0.01, "V": 0.0}, "lowest_empty_state_shares": {"O": 0.27, "Si": 0.0, "Hf": 0.03, "Sc": 0.05, "V": 0.64}, "threshold_shift_V": 0.561, "largest_force_left_eV_per_angstrom": 0.609, "dopants": {"Sc": {"effective_coordination_number": 4.94, "oxygen_bond_angstrom": 2.079, "share_of_its_oxygens_on_Si": 0.3, "share_of_its_oxygens_on_Hf": 0.56}, "V": {"effective_coordination_number": 4.09, "oxygen_bond_angstrom": 1.733, "share_of_its_oxygens_on_Si": 0.33, "share_of_its_oxygens_on_Hf": 0.22}}, "Si_O_Si_bridges": 42, "oxygens_on_one_Si": 12, "O_O_bonds": 0}, "structure_from_the_learned_potentials": {"cell_angstrom": [10.5, 10.5, 29.0], "elements": "O Si Si Si O O O Si O O O Si Si O Si O Si Si Si O Si O O Si O O O Si Si O O O O O Si O O Si O O Si O O O O Si O O Si O O O O Si O Si O O O Si Si O O Si O O O O O O O O O O O O O O O Hf O O O Hf O O O Hf O O Hf O Hf O O O O Hf O O O Hf O O Hf O O Hf Hf Hf O O O Hf O Hf O O O O O Hf Hf Hf Hf O O O Hf Hf O O Hf O O O Hf Hf Hf O Hf O O O Sc O V O O O Sc O Sc O O O O O Sc O O O O Sc Sc V", "tags": "0011110000011011100100011010011000111010011111001101010011111000110111101221211111121212122121112112222112212112212122121212211112221222112122211111111111111111111111", "positions_angstrom": [[3.377, 3.662, 5.869], [4.443, 4.417, 6.853], [7.252, 6.663, 8.988], [5.57, 2.107, 10.915], [9.423, 6.174, 10.985], [1.004, 5.041, 12.002], [4.053, 10.207, 8.318], [3.452, 9.07, 7.315], [10.32, 10.194, 5.682], [0.429, 7.787, 6.966], [9.6, 4.135, 7.18], [3.492, 8.43, 12.111], [4.759, 10.095, 9.795], [0.727, 4.237, 5.225], [7.155, 0.87, 13.041], [4.449, 1.062, 10.387], [7.455, 7.83, 16.487], [1.226, 7.245, 8.314], [0.24, 4.218, 8.299], [3.426, 10.014, 15.022], [5.361, 7.169, 6.797], [0.87, 9.965, 8.137], [9.397, 2.346, 5.192], [9.633, 7.703, 10.456], [0.852, 1.018, 10.05], [4.699, 8.564, 6.411], [6.914, 1.921, 9.985], [9.644, 3.925, 5.594], [10.428, 0.563, 8.813], [9.611, 8.218, 14.484], [8.959, 0.099, 9.355], [4.219, 6.012, 6.73], [7.773, 5.666, 7.825], [6.551, 6.678, 5.805], [1.526, 1.977, 11.182], [4.987, 3.582, 10.796], [10.203, 3.882, 9.766], [0.819, 9.331, 6.637], [5.87, 1.686, 12.448], [2.749, 7.837, 8.152], [1.814, 3.294, 6.072], [8.34, 7.808, 9.433], [2.408, 1.416, 12.42], [2.473, 9.504, 12.743], [7.283, 6.499, 12.698], [2.527, 5.649, 12.006], [6.019, 4.172, 6.46], [0.948, 5.666, 8.41], [7.638, 0.463, 10.196], [6.402, 9.914, 9.863], [9.992, 1.498, 7.559], [9.641, 8.544, 11.842], [1.41, 1.772, 5.661], [3.668, 3.999, 9.941], [2.364, 9.515, 6.186], [7.235, 5.285, 6.315], [2.253, 7.288, 12.018], [2.45, 3.0, 10.317], [0.528, 7.846, 9.666], [10.255, 4.119, 11.409], [7.969, 5.607, 11.557], [4.112, 3.984, 8.378], [5.928, 7.349, 8.325], [10.37, 1.303, 5.978], [6.97, 5.692, 10.264], [0.248, 2.659, 11.911], [1.483, 3.366, 7.67], [8.109, 0.515, 11.754], [4.064, 8.927, 10.675], [8.684, 4.192, 11.979], [3.196, 5.435, 10.513], [8.346, 4.826, 5.199], [10.331, 1.549, 18.044], [3.344, 5.361, 21.991], [10.343, 0.11, 21.988], [8.731, 1.391, 20.1], [6.842, 7.889, 21.8], [6.824, 1.685, 18.171], [6.396, 4.502, 14.363], [3.4, 8.216, 19.677], [5.078, 6.706, 19.888], [1.548, 1.495, 20.132], [1.509, 7.658, 15.183], [10.344, 3.887, 23.376], [1.695, 9.24, 19.83], [8.592, 2.594, 23.748], [8.551, 3.932, 19.501], [1.593, 1.224, 22.27], [3.311, 1.554, 18.06], [5.092, 7.846, 23.756], [3.344, 3.886, 23.373], [5.04, 9.272, 20.166], [5.095, 1.223, 22.27], [4.849, 4.073, 19.553], [3.109, 6.916, 18.103], [5.492, 2.579, 15.906], [3.342, 2.635, 21.787], [8.547, 0.471, 18.267], [5.063, 1.581, 20.163], [1.597, 5.034, 23.807], [3.343, 0.108, 21.985], [8.593, 6.479, 22.288], [1.592, 2.593, 23.741], [6.912, 9.967, 13.721], [1.646, 5.454, 18.447], [8.594, 10.29, 23.804], [10.344, 5.363, 21.995], [6.709, 8.012, 19.733], [10.342, 9.143, 23.383], [10.373, 8.274, 16.349], [0.342, 6.994, 17.953], [5.093, 2.592, 23.742], [10.336, 2.639, 21.789], [8.628, 4.905, 17.606], [5.094, 5.033, 23.806], [10.489, 7.985, 19.721], [10.334, 7.89, 21.801], [8.59, 7.847, 23.762], [1.591, 6.652, 20.173], [6.842, 2.637, 21.788], [8.254, 3.612, 16.197], [8.593, 1.227, 22.273], [6.646, 3.095, 19.576], [5.095, 6.475, 22.284], [6.845, 3.886, 23.376], [7.13, 9.775, 19.001], [3.874, 9.357, 17.922], [1.419, 9.451, 16.894], [3.144, 8.432, 16.162], [3.343, 9.142, 23.379], [6.845, 5.362, 21.992], [1.594, 10.289, 23.801], [10.357, 2.835, 19.611], [5.092, 10.289, 23.802], [1.59, 7.847, 23.754], [8.595, 5.035, 23.808], [4.886, 5.774, 17.881], [3.307, 2.794, 19.695], [6.843, 9.141, 23.382], [1.665, 4.005, 19.852], [1.593, 6.476, 22.284], [6.844, 0.109, 21.988], [3.341, 7.887, 21.799], [8.584, 7.113, 20.024], [3.567, 2.654, 16.375], [6.636, 4.717, 18.013], [6.921, 3.161, 15.146], [4.645, 7.906, 13.072], [7.705, 1.944, 14.159], [3.222, 4.363, 17.533], [5.25, 0.186, 18.714], [6.418, 7.455, 17.729], [5.2, 6.289, 14.034], [8.326, 9.223, 16.675], [2.379, 1.942, 15.046], [6.786, 7.596, 15.063], [3.568, 5.326, 13.186], [0.034, 4.301, 17.952], [0.739, 8.495, 13.262], [4.446, 6.621, 15.995], [9.956, 9.535, 18.639], [0.751, 10.435, 14.214], [8.672, 6.709, 16.692], [7.904, 8.308, 13.451], [1.423, 0.216, 18.442], [2.282, 0.538, 14.005]]}, "structure_after_r2SCAN": {"cell_angstrom": [10.5, 10.5, 29.0], "elements": "O Si Si Si O O O Si O O O Si Si O Si O Si Si Si O Si O O Si O O O Si Si O O O O O Si O O Si O O Si O O O O Si O O Si O O O O Si O Si O O O Si Si O O Si O O O O O O O O O O O O O O O Hf O O O Hf O O O Hf O O Hf O Hf O O O O Hf O O O Hf O O Hf O O Hf Hf Hf O O O Hf O Hf O O O O O Hf Hf Hf Hf O O O Hf Hf O O Hf O O O Hf Hf Hf O Hf O O O Sc O V O O O Sc O Sc O O O O O Sc O O O O Sc Sc V", "tags": "0011110000011011100100011010011000111010011111001101010011111000110111101221211111121212122121112112222112212112212122121212211112221222112122211111111111111111111111", "positions_angstrom": [[3.377, 3.662, 5.869], [4.443, 4.417, 6.853], [7.246, 6.661, 8.962], [5.558, 2.184, 10.924], [9.438, 6.261, 10.942], [1.001, 5.086, 11.968], [4.053, 10.207, 8.318], [3.452, 9.07, 7.315], [10.32, 10.194, 5.682], [0.429, 7.787, 6.966], [9.6, 4.135, 7.18], [3.365, 8.546, 12.106], [4.775, 10.124, 9.792], [0.727, 4.237, 5.225], [7.04, 0.981, 13.114], [4.485, 1.092, 10.392], [7.32, 8.085, 16.165], [1.226, 7.245, 8.314], [0.24, 4.218, 8.299], [3.37, 10.209, 14.771], [5.361, 7.169, 6.797], [0.87, 9.965, 8.137], [9.397, 2.346, 5.192], [9.602, 7.763, 10.354], [0.861, 1.039, 10.036], [4.699, 8.564, 6.411], [6.948, 1.971, 10.073], [9.644, 3.925, 5.594], [10.428, 0.563, 8.813], [9.496, 8.415, 14.283], [8.969, 0.147, 9.427], [4.219, 6.012, 6.73], [7.773, 5.666, 7.825], [6.551, 6.678, 5.805], [1.51, 2.037, 11.138], [4.945, 3.642, 10.778], [10.167, 3.913, 9.763], [0.819, 9.331, 6.637], [5.839, 1.873, 12.486], [2.749, 7.837, 8.152], [1.814, 3.294, 6.072], [8.322, 7.835, 9.339], [2.447, 1.533, 12.347], [2.266, 9.644, 12.504], [7.254, 6.768, 12.48], [2.506, 5.721, 11.899], [6.019, 4.172, 6.46], [0.948, 5.666, 8.41], [7.626, 0.491, 10.238], [6.415, 9.955, 9.824], [9.992, 1.498, 7.559], [9.56, 8.683, 11.676], [1.41, 1.772, 5.661], [3.636, 4.045, 9.91], [2.364, 9.515, 6.186], [7.235, 5.285, 6.315], [2.214, 7.351, 11.904], [2.406, 3.065, 10.264], [0.527, 7.884, 9.635], [10.251, 4.162, 11.4], [7.987, 5.71, 11.52], [4.112, 3.984, 8.378], [5.928, 7.349, 8.325], [10.37, 1.303, 5.978], [6.992, 5.676, 10.227], [0.223, 2.691, 11.888], [1.483, 3.366, 7.67], [7.972, 0.427, 11.847], [4.167, 8.954, 10.753], [8.709, 4.322, 12.018], [3.148, 5.502, 10.4], [8.346, 4.826, 5.199], [10.342, 1.497, 17.623], [3.356, 5.422, 21.552], [10.354, 0.171, 21.549], [8.732, 1.464, 19.661], [6.854, 7.949, 21.362], [6.877, 1.749, 17.707], [6.538, 4.627, 13.802], [3.412, 8.266, 19.212], [5.046, 6.756, 19.538], [1.597, 1.526, 19.679], [1.46, 7.664, 14.859], [10.356, 3.948, 22.938], [1.685, 9.295, 19.364], [8.604, 2.654, 23.309], [8.652, 4.023, 19.206], [1.605, 1.284, 21.832], [3.389, 1.556, 17.637], [5.104, 7.906, 23.318], [3.356, 3.946, 22.935], [5.038, 9.325, 19.741], [5.107, 1.283, 21.832], [4.934, 4.093, 19.133], [3.11, 6.916, 17.685], [5.538, 3.24, 15.758], [3.354, 2.695, 21.348], [8.518, 0.463, 17.756], [5.093, 1.625, 19.73], [1.609, 5.094, 23.369], [3.355, 0.168, 21.546], [8.605, 6.54, 21.849], [1.604, 2.654, 23.303], [6.668, 10.113, 13.796], [1.659, 5.436, 18.091], [8.605, 10.351, 23.366], [10.356, 5.424, 21.556], [6.714, 8.07, 19.332], [10.354, 9.203, 22.944], [10.393, 8.352, 16.07], [0.254, 6.874, 17.575], [5.105, 2.653, 23.304], [10.348, 2.699, 21.351], [8.774, 5.295, 17.478], [5.106, 5.093, 23.368], [10.521, 8.038, 19.285], [10.346, 7.95, 21.363], [8.602, 7.908, 23.324], [1.585, 6.718, 19.748], [6.854, 2.697, 21.349], [8.26, 4.214, 15.868], [8.604, 1.287, 21.834], [6.77, 3.146, 19.163], [5.107, 6.535, 21.846], [6.856, 3.946, 22.937], [7.239, 9.868, 18.828], [4.004, 9.334, 17.45], [1.597, 9.342, 16.599], [3.232, 8.393, 15.702], [3.355, 9.202, 22.941], [6.857, 5.422, 21.554], [1.606, 10.349, 23.363], [10.368, 2.826, 19.174], [5.104, 10.349, 23.364], [1.602, 7.907, 23.316], [8.607, 5.095, 23.37], [4.938, 5.736, 17.592], [3.352, 2.843, 19.249], [6.855, 9.201, 22.944], [1.682, 4.038, 19.514], [1.605, 6.536, 21.846], [6.856, 0.169, 21.549], [3.353, 7.947, 21.361], [8.605, 7.096, 19.552], [3.591, 2.762, 16.013], [6.808, 4.969, 17.871], [7.02, 3.505, 14.881], [4.285, 8.105, 13.354], [7.728, 2.024, 14.189], [3.214, 4.306, 17.298], [5.308, 0.218, 18.295], [6.288, 7.614, 17.376], [5.251, 6.362, 13.807], [7.938, 9.597, 16.317], [2.2, 2.08, 14.896], [6.714, 7.711, 14.752], [3.603, 5.394, 13.014], [0.059, 4.276, 17.579], [0.632, 8.579, 13.061], [4.511, 6.459, 15.693], [9.949, 9.402, 17.941], [0.652, 10.467, 14.157], [8.614, 7.105, 16.477], [7.832, 8.606, 13.195], [1.514, 0.289, 17.951], [2.164, 0.641, 13.9]]}, "run_times": ["melt and quench of 2 cells with the learned potential PET-MAD, 64 runs (166 atoms): 2,687 to 6,491 s each on 4 vCPUs (AMD EPYC, Intel Xeon).", "r²SCAN relaxation, 128 runs (166 atoms): 112 to 1,077 s each on 16 vCPUs (AMD EPYC, Intel Xeon).", "HSE06 single point, 4 runs (166 atoms): 555 to 1,062 s each on 16 vCPUs (AMD EPYC, Intel Xeon)."]}